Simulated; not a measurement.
{"formula": "Ba3Zn2In3", "space_group": "Cmcm", "property": "electric field gradients and quadrupole couplings", "method": {"name": "r²SCAN", "program": "dft", "known_error": "In our tests on 74 crystals, 83 quadrupole couplings of various elements lay typically 10% from the measured ones, and within 25% four times in five, though small ones can be far off."}, "notes": ["The gradients are for atoms at rest. Vzz is the tensor's principal value of largest size. A coupling is the size of eQVzz/h, for the isotope's tabulated quadrupole moment Q (Stone, IAEA, INDC(NDS)-0833, 2021). A site's number counts its element's sites in the structure's order.", "Spin–orbit coupling is left out, which can move the gradients at and beside In. In our tests it moved some heavy elements' by next to nothing, and Bi's in Bi₂Se₃ by over half."], "caution": "Some of these results are doubtful; see the notes after them.", "structure": {"cell": {"a": 4.59, "b": 12.812, "c": 17.752}, "sites": [["Ba", "4c", 0, 0.1663, 0.25], ["Ba", "8f", 0, 0.4606, 0.1043], ["Zn", "8f", 0, 0.2439, 0.6125], ["In", "4c", 0, 0.8747, 0.25], ["In", "8f", 0, 0.1782, 0.0355]], "relaxed_in": "r²SCAN", "starting_structure": "a calculated one from the Alexandria database"}, "values": {"sites": {"Ba1": {"Vzz_1e21_V_per_m2": -4.72, "asymmetry": 0.25, "isotope": "137Ba", "quadrupole_coupling_size_MHz": 27.0, "highest_NQR_line_MHz": 13.6}, "Ba2": {"Vzz_1e21_V_per_m2": 7.2, "asymmetry": 0.24, "isotope": "137Ba", "quadrupole_coupling_size_MHz": 41.1, "highest_NQR_line_MHz": 20.7}, "Zn": {"Vzz_1e21_V_per_m2": -3.73, "asymmetry": 0.58, "isotope": "67Zn", "quadrupole_coupling_size_MHz": 11.0, "highest_NQR_line_MHz": 3.12}, "In1": {"Vzz_1e21_V_per_m2": 10.5, "asymmetry": 0.09, "Vzz_axis": "along a", "isotope": "115In", "quadrupole_coupling_size_MHz": 196, "highest_NQR_line_MHz": 32.7}, "In2": {"Vzz_1e21_V_per_m2": -9.99, "asymmetry": 0.55, "Vzz_axis": "at 28° to its shortest bond (to Zn)", "isotope": "115In", "quadrupole_coupling_size_MHz": 187, "highest_NQR_line_MHz": 30.3}}}, "ground_state": {"method": "r²SCAN", "program": "dft", "energy_above_hull_meV_per_atom": 42, "magnetic_order": "none"}, "notes_on_the_results": {"notes": ["By Löwdin's projections, In1's p orbital along the axis of Vzz holds 0.70 electrons, and the two across it 0.93 each on average; In2's p orbital along the axis of Vzz holds 1.00 electrons, and the two across it 0.77 each on average. These counts move charge from anions to cations, so they compare only between sites with like neighbours, and to about 0.03 electron. In our tests such counts followed large changes of a gradient, but not always those of about 10%.", "At Ba1, Ba2 and Zn, a coarser mesh of k-points may change the gradient by up to a quarter, or by 0.04 × 10²¹ V/m² where it is small."]}, "run_times": {"this_property": ["r²SCAN single point with electric field gradients, 2 runs (16 atoms): 20 s (192 k-points) and 27 s (384 k-points) on 16 vCPUs (AMD EPYC).", "r²SCAN single point (16 atoms, 192 k-points): 27 s on 16 vCPUs (AMD EPYC).", "Together these used 20 vCPU-minutes."]}}